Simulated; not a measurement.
{"formula": "SiB3", "space_group": "Imma", "property": "point defect", "of": {"defect": "Si vacancy", "site": ["Si", "8h", 0, 0.1545, 0.0025]}, "method": {"name": "DD-RSH-CAM supercell at one k-point, with the atoms held where r²SCAN left them after a search in PBEsol, and corrected for its size", "program": "VASP 6.6.1, with our DFT code for the band gap and the permittivities, our DFT code for the step to the valence-band top, and pydefect 0.10.1 for the correction", "known_error": "This sort of defect wasn't checked systematically, but donors' levels deeper than 0.1 eV were 0.4 eV from measured ones on average, and anion vacancies' 0.2 eV. Any check of this hybrid's levels against measurement, here or in the notes, used r²SCAN's step from the supercell's highest filled level to the valence-band top. None was repeated with the hybrid's own step, which is used here. That step is calculated in our DFT code, and is taken to be the same in VASP."}, "notes": ["The remaining notes are on the crystal's structure and ground state.", "The gap in r²SCAN is typically 20 to 30% too narrow, by our tests."], "caution": "Some of these results are doubtful; see the notes after them.", "structure": {"cell": {"a": 8.363, "b": 12.555, "c": 6.205}, "sites": [["Si", "8h", 0, 0.1545, 0.0025], ["Si", "8i", 0.2315, 0.25, 0.5637], ["B", "8h", 0, 0.0691, 0.7286], ["B", "8h", 0, 0.0744, 0.2764], ["B", "16j", 0.1107, 0.1126, 0.5027], ["B", "16j", 0.1749, 0.0016, 0.3447]], "relaxed_in": "r²SCAN", "starting_structure": "a calculated one from the Materials Project"}, "values": {"host_band_gap_eV": 2.14, "stable_charges": [0, -1], "further_charges_may_be_stable": true, "transition_levels": [{"charges": "0/-1", "above_valence_band_eV": 1.47, "below_conduction_band_eV": 0.67}]}, "ground_state": {"method": "r²SCAN", "program": "our DFT code", "energy_above_hull_meV_per_atom": 0, "magnetic_order": "none"}, "notes_on_the_results": {"notes": ["Charges from +4 to −2 were calculated, in a supercell of 128 atoms whose images lie 10.4 Å apart. There, at one mean-value k-point, away from Γ, VASP relaxed 22 defect structures with PBEsol, and then, with r²SCAN, the best at each charge that the defect held. A relaxation stops, often at its first step in the second functional, once it is predicted to gain under 4 meV more in the first or 8 meV in the second, and that gain is counted. One that runs out of steps may have up to 50 meV left. The size correction (after Kumagai and Oba) uses a static permittivity of 8.9 to 15.3 by axis. Of two sites it is on the one that is lowest at a charge of 0, by 0.91 eV in PBEsol. Its other charges were started only there, and on another site its levels may differ.", "VASP then ran DD-RSH-CAM on five of the defect's structures and on the perfect cell, with the atoms held. Those are the states that were stable in r²SCAN or might become so, and the hybrid hasn't tested any other charge. The valence-band top is the perfect cell's highest level, moved by DD-RSH-CAM's own step from its k-point to the true top, and the gap of 2.1 eV is DD-RSH-CAM's by our DFT code. The step from the perfect cell's highest filled level to the valence-band top is 0.16 eV, by two DD-RSH-CAM runs in our DFT code on r²SCAN's structures: the perfect supercell at its one k-point, and the crystal's own cell on a k-mesh. Having only one k-point shifts that level, usually downwards through the exact exchange, and counting the step from it cancels that error. DD-RSH-CAM's share of exact exchange falls from 100% at short range to 10% at long range, which is the inverse of the crystal's electronic permittivity, and is half way between at 0.3 Å.", "A carrier is widely spread in the hybrid. In so small a cell its exchange with itself and the size correction then make its level too deep, so that isn't settled.", "A charge of +1 isn't counted, since its last carriers are probably the band's own, which only so small a cell holds near the defect.", "As the Fermi level rises through the gap, the defect's charge seems to go from +1 to 0, then −1. (+1/0) isn't settled, and came out 0.32 eV above the valence-band top and 1.83 eV below the conduction-band bottom. (0/−1) lies 1.47 eV above the valence-band top and 0.67 eV below the conduction-band bottom.", "Counting from the valence-band top, the study from r²SCAN's energies, in HSE06's gap of 2.2 eV, has (0/−1) at 1.52 eV. That puts (0/−1) 0.66 eV below HSE06's conduction-band bottom.", "At a charge of 0, its 2 nearest B (at first 1.98 to 2.01 Å away) move about 0.25 Å outwards, and its nearest Si (at first 2.40 Å away) moves about 0.2 Å inwards. At a charge of −1, with one unpaired electron and 64% of the atoms' spin on two B, its 2 nearest B (at first 1.98 to 2.01 Å away) move about 0.1 Å outwards, and its nearest Si (at first 2.40 Å away) moves about 0.2 Å inwards. At a charge of +1, with one unpaired electron and 40% of the atoms' spin on two B and one Si, its 2 nearest B (at first 1.98 to 2.01 Å away) move about 0.25 Å outwards, and its nearest Si (at first 2.40 Å away) moves about 0.25 Å inwards.", "At a charge of +1 a carrier has a wide orbital, which in so small a cell gains up to 0.16 eV too much by exchange with itself, so it may be bound that much less.", "The study in r²SCAN has these doubts, which the hybrid hasn't tested. A separate search, for the crystal's doping limits, found this defect lower, with a formation energy at the valence-band top of 2.08 eV at a charge of +2, though perhaps on another site. So a stable charge or a level may be missing or wrong here."]}, "run_times": {"this_property": ["Our DFT code, r²SCAN DFPT permittivity and Born charges with their ground state (32 atoms, 72 k-points, further k-points of its own for the field's response): 34 s on 16 vCPUs (AMD EPYC).", "Our DFT code, RPA@r²SCAN dielectric matrix at one q-point with its ground state (32 atoms, 3 k-points, 1,359 empty bands, 150 eV screening cutoff): 36 s on 16 vCPUs (AMD EPYC).", "Our DFT code, DD-RSH-CAM single point (32 atoms, 36 k-points): 47 s on 16 vCPUs (AMD EPYC).", "Our DFT code, DD-RSH-CAM's screened stand-in single point with band energies (32 atoms, 36 k-points, bands at 2 k-points): 80 s on 16 vCPUs (AMD EPYC).", "Our DFT code, r²SCAN single point (32 atoms, 32 k-points): 9 s on 4 vCPUs (AMD EPYC).", "Our DFT code, HSE06 single point with band energies (32 atoms, 36 k-points, bands at 2 k-points): 71 s on 16 vCPUs (AMD EPYC).", "Our DFT code, r²SCAN single point with band energies (32 atoms, 75 k-points, bands at 4 k-points): 5 s on 16 vCPUs (AMD EPYC).", "Our DFT code, r²SCAN DFPT Γ-point phonons, permittivity and Born charges with their ground state (32 atoms, 72 k-points, further k-points of its own for the field's response): 85 s on 16 vCPUs (AMD EPYC).", "pydefect, finite-size charge corrections, 27 runs: 2 to 4 s each on 4 vCPUs, summing to 69 s.", "Our DFT code, DD-RSH-CAM single point of the perfect supercell for the step to the valence-band top (128 atoms, 1 k-point): 22 s on 16 vCPUs (Intel Xeon).", "Our DFT code, DD-RSH-CAM single point with band edges for the step to the valence-band top (32 atoms, 80 k-points): 41 s on 16 vCPUs (Intel Xeon).", "Its runs, timed or not, include those on the perfect crystal, and the semilocal search for the defect's structures."]}}